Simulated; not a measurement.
{"formula": "Cu2MnCr3Se8", "space_group": "R-3m", "property": "magnetic moments under pressure", "method": {"name": "r²SCAN, from cells of slightly less and more volume with the shape and atoms relaxed, at 0 K", "program": "dft", "known_error": "In our tests of r²SCAN on three strongly magnetic metals, the net moment's fall with pressure was within 12% of the measured one in two of them, but three times too small in YFe₂, and in 29 crystals whose d ln m/d ln V was 1 or more, another meta-GGA found no magnetic order in half, and typically differed by a factor of two in the rest."}, "notes": ["The remaining notes are on the crystal's structure and ground state.", "Without a U, r²SCAN can turn an insulating sulfide or selenide with moments into a metal, as r²SCAN did GaV₄S₈ in our tests, though most such metals had no gap in HSE06 either.", "r²SCAN can give a metal moments that are too large, or that the real one lacks, and can choose the wrong order."], "values": {"log_moment_slope_with_log_volume": 0.72, "hydrostatic_bulk_modulus_GPa": 78.2}, "structure": {"cell": {"a": 7.331, "c": 18.055}, "sites": [["Cu", "6c", 0, 0, 0.3733], ["Mn", "3a", 0, 0, 0], ["Cr", "9d", 0.5, 0, 0.5], ["Se", "6c", 0, 0, 0.2421], ["Se", "18h", 0.1571, 0.8429, 0.0857]], "relaxed_in": "r²SCAN", "starting_structure": "a guess, made by putting other elements into another crystal's structure, and relaxing or resizing it with learned potentials"}, "ground_state": {"method": "r²SCAN", "program": "dft", "energy_above_hull_meV_per_atom": 0, "magnetic_order": "ferromagnetic"}, "notes_on_the_results": {"notes": ["With 2% less and more volume (steps of 0.02 in ln V), and the shape and atoms relaxed, in the same magnetic order, the pressure changes by +1.64 and −1.49 GPa, which is a bulk modulus of 78.2 GPa. Each 1% of volume changes a by 0.33% and c by 0.33%.", "The integral of the spin density's size, which is 1.10 μB per atom, changes by −1.43% when squeezed and by +1.44% when stretched, so d ln m/d ln V is 0.72. The net moment changes by 0.000 and −0.001 μB per formula unit."]}, "run_times": {"this_property": ["r²SCAN relaxation in a fixed cell, 5 runs (14 atoms, 7×7×7 k-mesh, spin-polarised): from 28 s (1 step) to 51 s (4 steps) on 16 vCPUs (AMD EPYC), summing to 3.2 min."]}}